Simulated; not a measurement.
{"formula": "V13Ga3", "space_group": "Amm2", "property": "relaxed structure and formation energy", "method": {"name": "r²SCAN", "program": "dft", "known_error": "On magnetic metals in our tests, it missed measured formation enthalpies by 0.08 eV per atom and volumes by 2% on average. Its competing phases and elements may have used any of our builds. Put on one zero, their energies agreed within 0.13 meV per atom in nine of ten, but about one magnetic run in fifty ended in another state."}, "notes": ["A learned potential took the relaxation's first steps, and DFT finished it. No distortion of lower symmetry was looked for, except any that an order of spins or orbitals brings, so the crystal may be unstable against one.", "The hull is built from a list of measured and predicted phases of these elements, in the same method. Most of those were relaxed by a learned potential and then loosely by DFT, which in a few left the potential's cell as it was.", "In our tests the cohesive energies of 22 transition metals missed by 0.4 eV per atom on average, and a compound carries its elements' errors in proportion.", "The states at the Fermi level are averaged over about 0.1 eV.", "A label such as V1 counts that element's sites, in the structure's order.", "The formation energy is relative to bcc V and α-Ga.", "r²SCAN can give a metal moments that are too large, or that the real one lacks, and can choose the wrong order."], "structure": {"cell": {"a": 8.517, "b": 5.949, "c": 8.694}, "sites": [["V", "2a", 0, 0, 0], ["V", "2a", 0, 0, 0.4867], ["V", "2b", 0.5, 0, 0.015], ["V", "4c", 0.2541, 0, 0.7465], ["V", "4d", 0, 0.2294, 0.7443], ["V", "4e", 0.5, 0.2514, 0.2709], ["V", "8f", 0.2452, 0.2512, 0.4919], ["Ga", "2b", 0.5, 0, 0.5261], ["Ga", "4c", 0.2432, 0, 0.2391]], "relaxed_in": "r²SCAN", "before_relaxation": {"source": "a calculated one from the Alexandria database", "space_group": "Amm2", "cell": {"a": 8.496, "b": 5.913, "c": 8.677}, "sites": [["V", "2a", 0, 0, 0], ["V", "2a", 0, 0, 0.4903], ["V", "2b", 0.5, 0, 0.0167], ["V", "4c", 0.2552, 0, 0.7487], ["V", "4d", 0, 0.2251, 0.7468], ["V", "4e", 0.5, 0.2473, 0.2763], ["V", "8f", 0.2462, 0.2485, 0.4916], ["Ga", "2b", 0.5, 0, 0.5353], ["Ga", "4c", 0.2415, 0, 0.2365]]}}, "values": {"formation_energy_eV_per_atom": -0.196, "energy_above_hull_meV_per_atom": 16, "cohesive_energy_eV_per_atom": 4.52, "band_gap_eV": 0.0, "states_at_fermi_level_per_eV_per_atom": 0.77, "unenhanced_sommerfeld_coefficient_mJ_per_K2_per_mol_of_atoms": 1.81, "density_g_per_cm3": 6.57, "volume_Å3_per_atom": 13.77, "magnetic_order": "antiferromagnetic", "kind_of_order_is_decided_in_this_method": true, "net_moment_μB_per_formula_unit": 0.0, "dimensions_of_bonding": 3, "is_polar": true, "nearest_neighbours_Å": {"V–V": 2.56, "V–Ga": 2.59}, "neighbours": {"V1": "12 V at 2.56 to 3.09 Å and 2 Ga at 2.93 Å", "V2": "12 V (8 at 2.57 to 2.65 and 4 at 2.98 to 3.13 Å) and 2 Ga at 2.99 Å", "V3": "10 V (8 at 2.59 to 2.68 and 2 at 3.14 Å) and 4 Ga (2 at 2.93 and 2 at 2.98 Å)", "V4": "11 V (8 at 2.56 to 2.67 and 3 at 3.09 to 3.14 Å) and 3 Ga (1 at 2.84 and 2 at 2.98 Å)", "V5": "12 V at 2.56 to 3.22 Å and 2 Ga at 2.62 Å", "V6": "10 V at 2.57 to 3.25 Å and 4 Ga (1 at 2.59, 2 at 2.66 and 1 at 2.68 Å)", "V7": "11 V at 2.56 to 3.25 Å and 3 Ga (1 at 2.61, 1 at 2.65 and 1 at 2.66 Å)", "Ga1": "12 V at 2.59 to 2.98 Å", "Ga2": "13 V at 2.61 to 2.99 Å"}, "shortest_distances_of_other_pairs_Å": {"Ga–Ga": 3.32}, "lowest_mixture_of_other_formulas": [{"formula": "V3Ga", "space_group": "Fm-3m", "share_of_atoms": 0.5, "formation_energy_eV_per_atom": -0.278, "structure_is_from": "our own calculations"}, {"formula": "V7Ga", "space_group": "F4_132", "share_of_atoms": 0.5, "formation_energy_eV_per_atom": -0.147, "structure_is_from": "our own calculations"}], "energy_above_that_mixture_meV_per_atom": 16}, "notes_on_the_results": {"notes": ["Another structure of this formula, one from our own calculations in space group Fm-3, is level with the crystal, and its volume is about 2% smaller."]}, "run_times": {"relaxation_and_ground_state": ["The learned potential PET-OMat, first guess at the structure, which DFT may not use (16 atoms): 9 s on 4 vCPUs (Intel Xeon).", "r²SCAN single point, 2 runs (16 atoms): 27 s (240 k-points, light settings) and 53 s (48 k-points, spin-polarised) on 4 vCPUs (AMD EPYC).", "r²SCAN single point, 27 runs: from 17 s (16 atoms, 384 k-points) to 98 s (32 atoms, 192 k-points, spin-polarised) on 16 vCPUs (AMD EPYC), summing to 18 min.", "r²SCAN relaxation, 5 runs (spin-polarised): from 64 s (16 atoms, 180 k-points, 7 steps) to 2.2 min (32 atoms, 90 k-points, 6 steps) on 16 vCPUs (AMD EPYC), summing to 7.7 min.", "r²SCAN single point (16 atoms, 240 k-points, spin-polarised, light settings): 2.6 min on 16 vCPUs (AMD EPYC).", "r²SCAN single point (16 atoms, 48 k-points, spin-polarised): 2.2 min on 4 vCPUs (AMD EPYC).", "r²SCAN single point with band energies (32 atoms, 192 k-points, bands at 116 k-points, spin-polarised): 3.0 min on 16 vCPUs (AMD EPYC).", "Together these used 8.6 vCPU-hours."]}}